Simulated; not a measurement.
{"title": "Later ligand exchange, on amorphous Ta₂O₅ with 4.7 OH per nm²: first AlCl₃ monomer binds at O–H and loses Cl as HCl; and in this step the grafted group loses Cl as HCl to another O–H", "sort": "later ligand exchange", "process": "Steps of this sort occur in a precursor's half-cycle of atomic layer deposition. These molecules and this surface are one of many combinations that were calculated for comparison, and need not be a working process.", "equation": "O–H* + O–AlCl₂* → (O)₂AlCl* + HCl", "notation": "A star marks what is bound to the surface. The atoms before a grafted atom count the surface's hydrogens that its ligands have taken, and it may be bonded to more.", "surface": "amorphous Ta₂O₅ with 4.7 OH per nm², carrying the product of O–H* + AlCl₃ → O–AlCl₂* + HCl. Its Al atom is bonded to one O and two OH of the face's own", "molecules": ["AlCl₃, aluminium trichloride", "HCl, hydrogen chloride"], "series": [{"series": "on several surfaces: first AlCl₃ monomer binds at X–H and loses Cl as HCl; and in this step the grafted group loses Cl as HCl to another X–H", "what_changes": "the surface", "here": "amorphous Ta₂O₅ with 4.7 OH per nm²"}, {"series": "on amorphous Ta₂O₅ with 4.7 OH per nm²: first AlL₃ binds at O–H and loses L as HL; and in this step the grafted group loses L as HL to another O–H", "what_changes": "the ligand L", "here": "Cl"}, {"series": "on amorphous Ta₂O₅ with 4.7 OH per nm²: AlCl₃ monomer loses one Cl after another, the first as it arrives from the gas", "what_changes": "the number of ligands already lost", "here": 1}], "method": {"slab": "The slab was cut from a glass that the learned potential PET-MAD-S 1.6 quenched from the melt, and that r²SCAN+rVV10 relaxed to zero stress. Its lower part is held, and carries three split water molecules. That potential placed the water, and annealed the slab, and r²SCAN+rVV10 then chose among several forms. This is one patch of 1.3 nm² of one glass, whose sites differ from each other and from other patches'. For this record DFT relaxed all but the 49 held atoms of the slab's 104 (AlTa₂₄H₁₁O₆₆Cl₂), in a periodic cell of 11.13 by 11.42 Å at 92° (1.27 nm²) that is 27.5 Å high.", "dft": "Plane-wave PAW DFT in our DFT code, with a cutoff of 540 eV (around which the plane waves fade out), the Γ point alone, Gaussian smearing of 0.01 eV and a dipole correction. Each gas is one molecule in a box, at the same cutoff. Structures were converged on r²SCAN+rVV10's own forces, to 0.03 eV/Å unless a doubt says otherwise, by our optimiser, in which a learned potential only chooses the next point. Each energy is then a single point with a search for lower electronic states, magnetic ones included. The values in HSE06-D3(BJ), rev-vdW-DF2, RPBE and ωB97M-V are such single points on r²SCAN+rVV10's structures, and not those methods' own minima or saddles. RPBE has no dispersion term, so can put a state that dispersion binds, as it does a large adsorbed molecule, far too high.", "search": "Paths were searched with the potential PET-MAD (PET-MAD-S 1.6, learned from r²SCAN without spin), with D3(BJ) added. From 14 choices of reacting atoms it relaxed 196 poses with the bonds half made, tried to climb from 19 of them to saddles, and drove the bonds from 20 other starts, and found 20 paths, repeats included. The choices were of these sorts: at an OH bonded to one Al and one Ta, with that group's own hydrogen; at an OH bonded to two Ta, with that group's own hydrogen; at an OH bonded to one Al and one Ta, with the proton of a neighbour, an OH bonded to two Ta; at an OH bonded to one Al and one Ta, with the proton of a neighbour, an OH bonded to one Al and one Ta. A second learned potential made 139 further searches for saddles. The path that is given began as the second potential's proposal. 5 of the lowest paths were then tried in DFT. The record gives one that runs downhill from the gas if there is one, and otherwise the lowest, preferring those without side reactions. Each saddle has a negative curvature in DFT, and was followed down on both sides. A lower path, or another reaction altogether, may exist.", "zero_point_terms": "They are harmonic, from the vibrations of 10 atoms at and around the reacting bonds, with all the others held. Each is for r²SCAN+rVV10's own states, and needn't suit a method whose value is between others.", "warnings": "The optimiser's points go through the program's interface for dynamics, which can warn of a trajectory's energy whenever the search jumps to an unrelated structure. A real change of electronic state at a given structure shows against its single point, and is then listed as a doubt."}, "known_errors": ["This sort of step missed our check against measurements. Against 4 measured apparent activation energies, of silanes with silica's OH and of water with Al–CH₃, with zero-point terms added, r²SCAN+rVV10 was off by 0.27 eV on average (31% of their mean size), and too low in 2. On the same structures the error was 0.26 eV (30%) in HSE06-D3(BJ), 0.28 eV (33%) in rev-vdW-DF2, 0.48 eV (56%) in RPBE. Of 5 differences over 0.3 eV between those cases, r²SCAN+rVV10 had the right sign in 3, and was off by 0.45 eV (55%) on average. One reference was measured in supercritical CO₂, and one is our slope through two measured rates. No barrier of a metal precursor, or on a nitride, was checked. As a rough test of energies, one molecule's ligand exchanges in r²SCAN+rVV10 released this share of a whole cycle's measured heat, which includes the film's condensation: 72% for Al₂O₃.", "In 97 random steps of this kind, searched with one potential, a second search with twice the tries found a path more than 0.1 eV lower, or one with no barrier, in 16, where barriers averaged 0.9 eV. Three slower ones hadn't ended, and neither search can find a mechanism that wasn't among its routes.", "On our structures, mostly of non-metals, VASP's single points repeated 133 of r²SCAN+rVV10's barriers to 0.008 eV on average (1% of their mean size), and 159 reaction energies to 0.012 eV (1%). A finer k-mesh moved such values by under 0.01 eV on average (under 1%), and by 0.17 eV at most.", "Energies are electronic ones, extrapolated to no smearing, with no zero-point, thermal or entropy terms and no spin–orbit coupling. They hold for this slab and coverage, and the slab's size wasn't varied for this case."], "reacting_bonds": {"site_and_mechanism": "at an OH bonded to one Al and one Ta, with the proton of a neighbour, an OH bonded to one Al and one Ta", "bonds_to_form": ["H95–Cl103"], "bonds_to_break": ["O94–H95"], "pairs_that_the_search_drew_together": ["H101–O94"], "bonds_free_to_break_or_stay": ["Al102–Cl103", "O100–H101"]}, "outcome": "One saddle was found on the path. The path's largest rise is from the surface before the step to the products apart.", "values": [{"quantity": "barrier", "definition": "The energy of the saddle less that of the surface before the step.", "eV": {"r²SCAN+rVV10": 1.11, "HSE06-D3(BJ)": 1.14, "rev-vdW-DF2": 1.0, "RPBE": 0.91, "ωB97M-V": 1.18}, "agreement": "The slab's 4 methods with dispersion span 0.18 eV, or 16% of r²SCAN+rVV10's value.", "zero_point_term_to_add_eV": {"r²SCAN+rVV10": -0.13}}, {"quantity": "reverse barrier", "definition": "The energy of the saddle less that of the path's end.", "eV": {"r²SCAN+rVV10": 0.0, "HSE06-D3(BJ)": 0.01, "rev-vdW-DF2": 0.01, "RPBE": 0.05, "ωB97M-V": 0.04}, "agreement": "The slab's 4 methods with dispersion span 0.04 eV.", "zero_point_term_to_add_eV": {"r²SCAN+rVV10": -0.02}}, {"quantity": "largest rise", "definition": "Each method's own largest rise from one state to a later one, between the reactants and the products, among the states that it calculated. In r²SCAN+rVV10 it's from the surface before the step to the products apart.", "eV": {"r²SCAN+rVV10": 1.45, "HSE06-D3(BJ)": 1.47, "rev-vdW-DF2": 1.27, "RPBE": 0.92, "ωB97M-V": 1.43}, "agreement": "The slab's 4 methods with dispersion span 0.20 eV, or 14% of r²SCAN+rVV10's value.", "zero_point_term_to_add_eV": {"r²SCAN+rVV10": -0.14}}, {"quantity": "reaction energy", "definition": "The energy of the products apart less that of the surface before the step. It's negative where the step releases energy. The surface after was relaxed from this path's end, and may not be in its lowest form.", "eV": {"r²SCAN+rVV10": 1.45, "HSE06-D3(BJ)": 1.47, "rev-vdW-DF2": 1.27, "RPBE": 0.92, "ωB97M-V": 1.43}, "agreement": "The slab's 4 methods with dispersion agree on the sign, and span 0.20 eV, or 14% of r²SCAN+rVV10's value. RPBE, without dispersion, has the same sign as r²SCAN+rVV10.", "zero_point_term_to_add_eV": {"r²SCAN+rVV10": -0.14}}, {"quantity": "reaction energy before anything leaves", "definition": "The energy of the path's end less that of the surface before the step.", "eV": {"r²SCAN+rVV10": 1.11, "HSE06-D3(BJ)": 1.13, "rev-vdW-DF2": 0.99, "RPBE": 0.87, "ωB97M-V": 1.14}, "agreement": "The slab's 4 methods with dispersion agree on the sign, and span 0.15 eV, or 14% of r²SCAN+rVV10's value. RPBE, without dispersion, has the same sign as r²SCAN+rVV10.", "zero_point_term_to_add_eV": {"r²SCAN+rVV10": -0.11}}, {"quantity": "desorption energy of what leaves", "definition": "The energy of the products apart less that of the path's end. It includes the surface's relaxation afterwards, and no barrier to it was searched for.", "eV": {"r²SCAN+rVV10": 0.35, "HSE06-D3(BJ)": 0.35, "rev-vdW-DF2": 0.28, "RPBE": 0.05, "ωB97M-V": 0.29}, "agreement": "The slab's 4 methods with dispersion agree on the sign, and span 0.07 eV, or 20% of r²SCAN+rVV10's value. RPBE, without dispersion, has the same sign as r²SCAN+rVV10.", "zero_point_term_to_add_eV": {"r²SCAN+rVV10": -0.03}}], "rate_constants": {"about": "log₁₀ of rates in s⁻¹ over one saddle at one site, by harmonic transition-state theory. Each takes its method's energies, and r²SCAN+rVV10's quantum vibrations of the atoms that the zero-point terms cover, with those under 50 cm⁻¹ raised to that. The spread is that of the methods with dispersion. It isn't the whole error, since tunnelling, other paths, anharmonic motion and the other atoms' entropy are left out. None is given where a barrier is too low for the theory, or from a molecule that the method binds by under 3kT. They haven't been checked against measurements, and aren't rates of growth or etching.", "tables": [{"of": "From the surface before the step over the saddle. The products lie above this saddle, so the whole step can be far slower.", "rates": [{"celsius": 100, "log10_per_second": {"r²SCAN+rVV10": -0.3, "HSE06-D3(BJ)": -0.7, "rev-vdW-DF2": 1.1, "RPBE": 2.3, "ωB97M-V": -1.3}, "spread_in_decades": 2.4}, {"celsius": 200, "log10_per_second": {"r²SCAN+rVV10": 2.5, "HSE06-D3(BJ)": 2.2, "rev-vdW-DF2": 3.7, "RPBE": 4.6, "ωB97M-V": 1.7}, "spread_in_decades": 2.0}, {"celsius": 300, "log10_per_second": {"r²SCAN+rVV10": 4.4, "HSE06-D3(BJ)": 4.1, "rev-vdW-DF2": 5.3, "RPBE": 6.1, "ωB97M-V": 3.7}, "spread_in_decades": 1.6}, {"celsius": 400, "log10_per_second": {"r²SCAN+rVV10": 5.7, "HSE06-D3(BJ)": 5.5, "rev-vdW-DF2": 6.5, "RPBE": 7.1, "ωB97M-V": 5.1}, "spread_in_decades": 1.4}]}]}, "notes": ["A separate search over sites and conformers found no product of this equation alone that lies more than 0.05 eV below this path's."], "states": {"about": "All of these are r²SCAN+rVV10's, unless a key names another method. An atom's number is its place in the cell, and a bonded neighbour is any atom within about 1.3 times the sum of the covalent radii, which at a saddle can be a mere contact. Energies count from the surface before the step, with any arriving gas far away. An imaginary wavenumber is from DFT's curvature along a direction that the optimiser's model gave, so its size is a lower limit. Stiff vibrations are the harmonic ones above 1300 cm⁻¹, of the atoms around the reacting bonds alone. A slab's gap and edges are those of the whole thin slab at its k-points, surface states and underside included, so they aren't the material's own. Where a molecule has no bound empty level, its LUMO is a state of its box. The dipole is the whole cell's, and is positive where its positive end is on top.", "in_order": [{"state": "the surface before the step", "is": "a minimum", "energy_eV": 0.0, "lengths_Å": {"H95–Cl103": 2.98, "O94–H95": 0.96, "H101–O94": 4.26, "Al102–Cl103": 2.16, "O100–H101": 0.96}, "stiff_vibrations_per_cm": [3845, 3847], "bonded_neighbours_Å": {"O94": "H95 0.96, Al102 1.89, Ta77 2.07", "H95": "O94 0.96", "O100": "H101 0.96, Al102 1.87, Ta83 2.08", "H101": "O100 0.96", "Al102": "O100 1.87, O94 1.89, O84 1.91, Cl103 2.16, Cl104 2.18", "Cl103": "Al102 2.16"}, "bader_charges_e": {"O94": -1.36, "H95": 0.63, "O100": -1.37, "H101": 0.63, "Al102": 2.55, "Cl103": -0.84}, "gap_eV": {"r²SCAN+rVV10": 3.36, "HSE06-D3(BJ)": 4.33}, "band_edges_from_the_vacuum_eV": {"r²SCAN+rVV10": {"highest_filled": -7.52, "lowest_empty": -4.17}, "HSE06-D3(BJ)": {"highest_filled": -8.17, "lowest_empty": -3.84}}, "dipole_e_Å": -0.54}, {"state": "the path's start", "is": "a minimum", "energy_eV": 0.01, "lengths_Å": {"H95–Cl103": 2.99, "O94–H95": 0.96, "H101–O94": 4.19, "Al102–Cl103": 2.16, "O100–H101": 0.96}}, {"state": "the saddle", "is": "a saddle", "energy_eV": 1.11, "lengths_Å": {"H95–Cl103": 1.36, "O94–H95": 1.56, "H101–O94": 3.84, "Al102–Cl103": 2.78, "O100–H101": 0.96}, "angles_deg": {"O94–H95–Cl103": 144, "Al102–Cl103–H95": 56}, "imaginary_wavenumber_per_cm": 88, "stiff_vibrations_per_cm": [1981, 3878], "bonded_neighbours_Å": {"O94": "Al102 1.78, Ta77 1.93", "H95": "Cl103 1.36", "O100": "H101 0.96, Al102 1.79, Ta83 2.19", "H101": "O100 0.96", "Al102": "O94 1.78, O100 1.79, O84 1.81, Cl104 2.12, Cl103 2.78", "Cl103": "H95 1.36, Al102 2.78"}, "bader_charges_e": {"O94": -1.38, "H95": 0.45, "O100": -1.41, "H101": 0.62, "Al102": 2.55, "Cl103": -0.5}, "gap_eV": {"r²SCAN+rVV10": 3.75, "HSE06-D3(BJ)": 4.86}, "dipole_e_Å": -0.19}, {"state": "the path's end", "is": "a minimum", "energy_eV": 1.11, "lengths_Å": {"H95–Cl103": 1.32, "O94–H95": 1.71, "H101–O94": 3.72, "Al102–Cl103": 3.03, "O100–H101": 0.96}, "stiff_vibrations_per_cm": [2361, 3882], "bonded_neighbours_Å": {"O94": "Al102 1.77, Ta77 1.92", "H95": "Cl103 1.32", "O100": "H101 0.96, Al102 1.79, Ta83 2.19", "H101": "O100 0.96", "Al102": "O94 1.77, O100 1.79, O84 1.80, Cl104 2.11", "Cl103": "H95 1.32"}, "bader_charges_e": {"O94": -1.38, "H95": 0.41, "O100": -1.42, "H101": 0.63, "Al102": 2.55, "Cl103": -0.44}, "gap_eV": {"r²SCAN+rVV10": 3.75, "HSE06-D3(BJ)": 4.86}, "dipole_e_Å": -0.23}, {"state": "the surface after the step", "is": "a minimum", "lengths_Å": {"H101–O94": 3.88, "O100–H101": 0.96}, "stiff_vibrations_per_cm": [3858], "bonded_neighbours_Å": {"O94": "Al102 1.75, Ta77 1.89", "O100": "H101 0.96, Al102 1.79, Ta83 2.20", "H101": "O100 0.96", "Al102": "O94 1.75, O84 1.79, O100 1.79, Cl104 2.11"}, "bader_charges_e": {"O94": -1.36, "O100": -1.4, "H101": 0.62, "Al102": 2.55}, "gap_eV": {"r²SCAN+rVV10": 3.74, "HSE06-D3(BJ)": 4.85}, "band_edges_from_the_vacuum_eV": {"r²SCAN+rVV10": {"highest_filled": -7.3, "lowest_empty": -3.55}, "HSE06-D3(BJ)": {"highest_filled": -8.08, "lowest_empty": -3.22}}, "dipole_e_Å": -0.1}, {"state": "the leaving gas", "is": "a molecule of HCl", "lengths_Å": {"H95–Cl103": 1.28}, "stiff_vibrations_per_cm": [2972], "bonded_neighbours_Å": {"H95": "Cl103 1.28", "Cl103": "H95 1.28"}, "bader_charges_e": {"H95": 0.29, "Cl103": -0.29}, "homo_lumo_gap_eV": {"r²SCAN+rVV10": 7.77, "HSE06-D3(BJ)": 8.29}}]}, "structures": {"about": "Positions in Å of the reacting groups and the atoms that hold them, with the vacuum along +z. The slab is periodic in its plane, so two bonded atoms may be printed a cell apart. The minima and saddles are r²SCAN+rVV10's.", "the path's start": "Ta77 6.53 0.30 15.90; Ta83 4.54 -2.78 15.08; O84 5.87 -1.59 16.05; O94 6.26 -0.18 17.89; H95 6.41 0.35 18.68; O100 4.38 -3.07 17.15; H101 3.70 -3.49 17.68; Al102 5.71 -1.98 17.90; Cl103 4.72 -1.84 19.82; Cl104 7.57 -3.09 18.15", "the saddle": "Ta77 6.56 0.33 16.02; Ta83 4.58 -2.81 15.02; O84 6.10 -1.76 15.82; O94 6.22 -0.31 17.81; H95 5.48 -0.44 19.18; O100 4.45 -2.92 17.20; H101 3.76 -3.25 17.77; Al102 5.98 -2.06 17.60; Cl103 4.86 -1.30 20.03; Cl104 7.56 -3.26 18.35", "the path's end": "Ta77 6.57 0.34 16.03; Ta83 4.59 -2.81 15.02; O84 6.15 -1.77 15.77; O94 6.22 -0.34 17.79; H95 5.35 -0.41 19.25; O100 4.49 -2.89 17.20; H101 3.78 -3.15 17.80; Al102 6.05 -2.08 17.54; Cl103 4.69 -1.19 20.11; Cl104 7.56 -3.27 18.41"}, "run_times": ["search for the lowest product with the learned potential PET-MAD and D3(BJ), 2 runs (104 to 106 atoms): 373 to 542 s each on 16 vCPUs (AMD EPYC, Intel Xeon).", "first guesses at the step's saddles with the learned potential PET-MAD and D3(BJ), 2 runs (104 to 106 atoms): 407 to 504 s each on 16 vCPUs (AMD EPYC).", "relaxations with a learned potential, and not DFT, 2 runs (102 to 104 atoms): 18 to 50 s each on one shared H100.", "checks of the proposed structures with the learned potential PET-MAD and D3(BJ), 3 runs (104 to 106 atoms): 45 to 279 s each on 8 vCPUs (AMD EPYC, Intel Xeon).", "r²SCAN+rVV10 relaxation in our DFT code, with the learned potential PET-MAD choosing the steps, 11 runs (102 to 104 atoms): 55 to 478 s each on 16 vCPUs (AMD EPYC, Intel Xeon).", "r²SCAN+rVV10 single point in our DFT code, with a search for lower electronic states, 16 runs (102 to 104 atoms): 83 to 342 s each on 16 vCPUs (AMD EPYC, AMD EPYC 9755, AMD EPYC 9R45, Intel Xeon, Intel Xeon 6975P-C).", "r²SCAN+rVV10 relaxation of a molecule in our DFT code, with the learned potential PET-MAD choosing the steps, 2 runs (2 to 4 atoms): 15 to 16 s each on 8 vCPUs (AMD EPYC).", "r²SCAN+rVV10 single point of a molecule in our DFT code, with a search for lower electronic states, 2 runs (2 to 4 atoms): 17 to 32 s each on 8 vCPUs (AMD EPYC, AMD EPYC 9755).", "search for the step's paths with the learned potential PET-MAD and D3(BJ) (104 atoms): 3,822 s on 16 vCPUs (AMD EPYC).", "searches for saddles and their ends with a learned potential, and not DFT, 3 runs (104 atoms): 12 to 207 s each on one shared H100.", "turning groups about their bonds, with no energies: 2 s on 4 vCPUs (Intel Xeon).", "r²SCAN+rVV10 search for saddles and their ends in our DFT code, with the learned potential PET-MAD choosing the steps (104 atoms): 1,274 s on 16 vCPUs (Intel Xeon).", "rev-vdW-DF2 single point of a molecule in our DFT code, with a search for lower electronic states (2 atoms): 26 s on 8 vCPUs (Intel Xeon).", "RPBE single point of a molecule in our DFT code, with a search for lower electronic states (2 atoms): 11 s on 8 vCPUs (Intel Xeon).", "HSE06-D3(BJ) single point of a molecule in our DFT code, with a search for lower electronic states (2 atoms): 17 s on 8 vCPUs (AMD EPYC 9755).", "ωB97M-V single point of a molecule in our DFT code, with a search for lower electronic states (2 atoms): 43 s on 8 vCPUs (AMD EPYC 9755).", "rev-vdW-DF2 single point in our DFT code, with a search for lower electronic states (104 atoms): 100 s on 16 vCPUs (AMD EPYC 9755).", "RPBE single point in our DFT code, with a search for lower electronic states (104 atoms): 59 s on 16 vCPUs (AMD EPYC 9755).", "HSE06-D3(BJ) single point in our DFT code, with a search for lower electronic states (104 atoms): 31 s on one H100.", "ωB97M-V single point in our DFT code, with a search for lower electronic states (104 atoms): 47 s on one H100.", "rev-vdW-DF2 single points on 3 structures in our DFT code, with a search for lower electronic states (104 atoms): 236 s on 16 vCPUs (AMD EPYC 9755).", "RPBE single points on 3 structures in our DFT code, with a search for lower electronic states (104 atoms): 287 s on 16 vCPUs (Intel Xeon).", "HSE06-D3(BJ) single points on 3 structures in our DFT code, with a search for lower electronic states (104 atoms): 54 s on one H100.", "ωB97M-V single points on 3 structures in our DFT code, with a search for lower electronic states (104 atoms): 136 s on one H100.", "r²SCAN+rVV10 force constants by finite differences in our DFT code, 4 runs (102 to 104 atoms): 727 to 1,185 s each on 16 vCPUs (AMD EPYC 9755, Intel Xeon).", "r²SCAN+rVV10 force constants by finite differences in our DFT code (2 atoms): 32 s on 8 vCPUs (AMD EPYC 9755)."]}